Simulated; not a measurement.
{"material": "AlN with Sc on 25% of the cation sites, with the dopants in quasi-random arrangement 4, stress-free", "series": ["AlN with 12 Sc on cation sites, in a cell of 48 formula units, stress-free: the dopants' arrangement changes", "AlN with n Sc on cation sites, in a cell of 48 formula units, with the dopants in quasi-random arrangement 4, stress-free: the number n changes", "AlN with 12 X on cation sites, in a cell of 48 formula units, with the dopants in quasi-random arrangement 4, stress-free: the element X changes"], "method": "Plane-wave PAW DFT in our DFT code, with static nuclei, in a neutral periodic cell of 48 formula units, Al36Sc12N48. Structures were searched with the learned potential PET-MAD, which also proposed the steps, and relaxed on r²SCAN+rVV10's forces at the k-point (¼, ¼, ¼). Values in r²SCAN, PBEsol and LDA are each relaxed again in that functional, on its own lattice, and HSE06's are single points on the r²SCAN+rVV10 structures. Energies, gaps and charges are taken on four k-points that include Γ, after a search for lower electronic states, which also tries spin in the main method, and in the others if the gap is narrow. A gap is between the last filled and the first empty level there, a defect's included. The smooth cutoff is centred at 570 eV, or 510 eV in HSE06. The cell's size and c/a are free, and it keeps its hexagonal shape. The cations are in one fixed quasi-random arrangement. Coordinations are Hoppe's effective ones, with their weighted bond lengths. The dopants' and vacancies' sites aren't searched again in the reversed state, so it can differ in energy. Uniform reversal is a climbing elastic band on which the columns of atoms along c are held in step. The atoms are otherwise free. A barrier is its top over the starting state. That top wasn't tested for a second unstable direction, so a lower way may lie beside it. The polarisation is half the charge that a reversal moves along c, by Berry phases. Those phases, and the images' and the reversed state's energies, are at (¼, ¼, ¼). The steepest slope is the field along c at which the band's own path would run downhill throughout. Nothing is relaxed in a field, so it only estimates the intrinsic coercive field. Real films switch by nuclei and moving walls, at lower fields. The free path holds no atoms, and its barrier depends on the cell's size. It was searched with PET-MAD, on which its way between the saddles rests. The other methods have only the saddle that is highest in the main one.", "known_errors": ["The checks against measurements give mean differences, for r²SCAN+rVV10 unless another method is named. Our marks were set beforehand. A value's is in brackets, and changes between compositions or stresses have to be within 50% of their size, with 80% going the right way.", "The polarisation, against the remanent one of AlScN, AlBN, AlYN, AlGdN, GaScN and ZnMgO films: 7% off on 15 values (mark 10%); the changes are 37% off; 6 of 6 go the right way. This met our marks.", "The steepest slope of a uniform reversal's energy against its polarisation, in stress-free cells, against alloy films' coercive fields: 4.0 times as large on 9 values (mark 50%). This missed our marks. In clamped AlScN it's 6 times. Films switch by nuclei and moving walls.", "That slope's relative changes, against those of coercive fields: the changes are 39% off; 12 of 14 go the right way. This met our marks.", "Barriers have no measured values. Other dopants weren't checked, nor the effects of vacancies.", "VASP's r²SCAN+rVV10 differs by 1% on 6 barriers (of 228 meV per formula unit on average).", "In undoped crystals, on 24 barriers (of 409 meV per formula unit on average), the differences from the RPA are 3% for r²SCAN+rVV10, 4% for r²SCAN, 8% for PBEsol, 4% for LDA and 2% for HSE06.", "The free path is searched twice, the second time harder, and the lower sound one is kept. ", "Our DFT code warns that the Berry phases' mesh is coarse, but 2×2×4 k-points changed 7 polarisations by 0.2% at most.", "Another quasi-random arrangement of the dopants changed 12 uniform barriers by 4% on average, and 19 meV per formula unit at most."], "starting_state": {"r²SCAN+rVV10": {"a_A": 3.22, "c_A": 4.999, "c_over_a": 1.552, "mean_u": 0.3908, "least_and_most_buckling_of_a_column_A": [0.34, 0.62], "volume_per_cation_site_A3": 22.45, "by_element": {"Al": {"coordination": 4.0, "bond_A": 1.902, "bader_charge_e": 2.5}, "Sc": {"coordination": 4.0, "bond_A": 2.068, "bader_charge_e": 1.88}, "N": {"coordination": 3.8, "bond_A": 1.93, "bader_charge_e": -2.34}}}, "gap_eV": {"r²SCAN+rVV10": 3.95, "HSE06": 4.83}}, "uniform_reversal": {"by the layered hexagonal structure": {"motion": "Each buckled layer flattens, and buckles the other way.", "barrier_meV_per_formula_unit": {"r²SCAN+rVV10": 113.6, "r²SCAN": 123.0, "PBEsol": 82.3, "LDA": 76.7, "HSE06": 111.4}, "polarisation_uC_per_cm2": {"r²SCAN+rVV10": 116.9, "r²SCAN": 117.3, "PBEsol": 115.7, "LDA": 116.7}, "steepest_slope_as_a_field_there_and_back_MV_per_cm": {"r²SCAN+rVV10": [16.7, 17.7], "r²SCAN": [17.7, 18.9], "PBEsol": [13.0, 13.8], "LDA": [12.6, 13.4]}, "reversed_state's_energy_meV_per_formula_unit": {"r²SCAN+rVV10": -6.0, "r²SCAN": -5.9, "PBEsol": -5.1, "LDA": -5.3}, "r²SCAN+rVV10": {"anions'_mean_travel_against_the_cations_A": 1.091, "effective_charge_of_an_anion_over_that_travel_e": -3.0, "images": {"charge_switched_uC_per_cm2": [0.0, 7.8, 18.1, 32.8, 54.0, 82.3, 114.3, 151.6, 179.9, 201.0, 216.0, 226.2, 233.9], "energy_meV_per_formula_unit": [0.0, 8.2, 30.5, 64.1, 98.4, 113.1, 107.5, 113.0, 97.9, 62.1, 25.9, 2.7, -6.0], "largest_force_left_eV_per_A": 0.06}}, "top": {"r²SCAN+rVV10": {"a_A": 3.367, "c_A": 4.353, "c_over_a": 1.293, "mean_u": 0.4701, "least_and_most_buckling_of_a_column_A": [0.08, 0.15], "volume_per_cation_site_A3": 21.37, "by_element": {"Al": {"coordination": 4.2, "bond_A": 1.943, "bader_charge_e": 2.51}, "Sc": {"coordination": 4.7, "bond_A": 2.099, "bader_charge_e": 1.88}, "N": {"coordination": 4.2, "bond_A": 1.974, "bader_charge_e": -2.35}}}, "gap_eV": {"r²SCAN+rVV10": 2.24, "HSE06": 3.09}}}}, "lowest_free_path_found": {"search": "PET-MAD relaxed 10 paths, towards 1 reversed state. The one that was kept, by its r²SCAN+rVV10 top, began as the route by the layered hexagonal structure, taken by single columns. It has 19 high summits in PET-MAD, of which r²SCAN+rVV10 refined 2.", "barrier_meV_per_formula_unit": {"r²SCAN+rVV10": 64.6, "r²SCAN": 62.7, "PBEsol": 62.1, "LDA": 63.7, "HSE06": 61.7}, "r²SCAN+rVV10": {"barrier_eV_per_cell": 3.1, "barrier_over_the_lowest_uniform_one": 0.57, "columns_at_the_top": {"under a fifth of the way": 16, "on their way": 1, "over four fifths of the way": 7}}, "top": {"r²SCAN+rVV10": {"a_A": 3.242, "c_A": 4.977, "c_over_a": 1.535, "mean_u": 0.4611, "least_and_most_buckling_of_a_column_A": [-0.61, 0.61], "volume_per_cation_site_A3": 22.66, "by_element": {"Al": {"coordination": 3.9, "bond_A": 1.896, "bader_charge_e": 2.5}, "Sc": {"coordination": 4.0, "bond_A": 2.078, "bader_charge_e": 1.89}, "N": {"coordination": 3.8, "bond_A": 1.925, "bader_charge_e": -2.35}}}, "gap_eV": {"r²SCAN+rVV10": 3.08, "HSE06": 3.95}}}, "changes": {"from": "AlN with Sc on 25% of the cation sites, stress-free", "the barrier to uniform reversal by the layered hexagonal structure, in meV per formula unit": {"r²SCAN+rVV10": -3.8, "r²SCAN": -3.8, "PBEsol": -3.1, "LDA": -3.1, "HSE06": -3.9, "methods_agree_on_the_sign": "yes"}, "the barrier on the lowest free path found, in meV per formula unit": {"r²SCAN+rVV10": -10.6, "r²SCAN": -10.5, "PBEsol": -9.3, "LDA": -9.7, "HSE06": -10.6, "methods_agree_on_the_sign": "yes"}, "the polarisation that reverses by the layered hexagonal structure, in μC/cm²": {"r²SCAN+rVV10": 0.0, "r²SCAN": 0.0, "PBEsol": 0.1, "LDA": 0.1, "methods_agree_on_the_sign": "too close to tell"}}, "r²SCAN+rVV10_structure_at_the_top_by_the_layered_hexagonal_structure": {"cell_A": [[10.102, 0.0, 0.0], [0.0, 11.665, 0.0], [0.0, 0.0, 8.705]], "fractional_positions": {"Al": "0.0011 0.0004 0.9734; 0.1585 0.2522 0.9819; 0.0052 0.1655 0.2288; 0.1653 0.4197 0.2315; 0.0020 0.9979 0.4873; 0.0035 0.1658 0.7323; 0.1629 0.4175 0.7303; 0.0016 0.4999 0.9795; 0.1619 0.7513 0.9819; 0.0053 0.6631 0.2312; 0.1647 0.9174 0.2369; 0.0039 0.5039 0.4822; 0.1640 0.7503 0.4790; 0.0043 0.6652 0.7300; 0.1617 0.9124 0.7242; 0.3257 0.1669 0.2344; 0.4903 0.4173 0.2388; 0.3300 0.9966 0.4877; 0.4933 0.2507 0.4852; 0.3255 0.1674 0.7264; 0.4919 0.4194 0.7231; 0.4985 0.7513 0.9723; 0.3277 0.6677 0.2368; 0.3271 0.5054 0.4858; 0.4969 0.7487 0.4887; 0.3284 0.6721 0.7250; 0.5011 0.9132 0.7332; 0.6733 0.9968 0.9820; 0.8452 0.2492 0.9800; 0.8444 0.4148 0.2318; 0.8414 0.2511 0.4821; 0.8444 0.4167 0.7301; 0.8399 0.7479 0.9716; 0.8395 0.7474 0.4890; 0.6680 0.6694 0.7327; 0.8380 0.9126 0.7347", "Sc": "0.1637 0.2524 0.4757; 0.3237 0.9976 0.9700; 0.4913 0.2503 0.9755; 0.3256 0.5080 0.9745; 0.4919 0.9145 0.2266; 0.6699 0.1766 0.2288; 0.6694 0.9959 0.4790; 0.6716 0.1692 0.7291; 0.6718 0.4964 0.9747; 0.6673 0.6658 0.2268; 0.8467 0.9125 0.2238; 0.6697 0.4949 0.4812", "N": "0.0148 0.0066 0.2105; 0.1653 0.2540 0.2146; 0.9912 0.1570 0.4645; 0.1658 0.4295 0.4651; 0.0001 0.0008 0.7176; 0.1632 0.2523 0.7174; 0.0022 0.1633 0.9635; 0.1548 0.4121 0.9634; 0.0035 0.5017 0.2143; 0.1654 0.7514 0.2218; 0.0003 0.6657 0.4666; 0.1649 0.9161 0.4710; 0.0026 0.5029 0.7149; 0.1635 0.7500 0.7074; 0.0047 0.6632 0.9623; 0.1504 0.9081 0.9577; 0.3185 0.0057 0.2182; 0.4818 0.2562 0.2209; 0.3393 0.1582 0.4693; 0.4835 0.4145 0.4729; 0.3307 0.9976 0.7137; 0.4864 0.2543 0.7119; 0.3142 0.1707 0.9586; 0.4950 0.4205 0.9557; 0.3291 0.5040 0.2213; 0.4868 0.7414 0.2094; 0.3321 0.6692 0.4703; 0.4881 0.9096 0.4723; 0.3269 0.5051 0.7120; 0.4988 0.7477 0.7180; 0.3283 0.6844 0.9584; 0.5104 0.9146 0.9599; 0.6699 0.9998 0.2138; 0.8525 0.2555 0.2136; 0.6679 0.1813 0.4692; 0.8516 0.4121 0.4659; 0.6701 0.9887 0.7188; 0.8497 0.2557 0.7147; 0.6802 0.1639 0.9678; 0.8488 0.4101 0.9627; 0.6670 0.4830 0.2201; 0.8481 0.7395 0.2061; 0.6683 0.6772 0.4733; 0.8487 0.9073 0.4711; 0.6704 0.4981 0.7177; 0.8385 0.7469 0.7216; 0.6681 0.6766 0.9585; 0.8381 0.9151 0.9606"}}, "run_times": ["one route's r²SCAN+rVV10 relaxations and elastic bands in our DFT code, with starts and steps from PET-MAD (96 atoms): 1,312 s on 8 vCPUs (Intel Xeon).", "a search for paths with PET-MAD, and its r²SCAN+rVV10 saddles in our DFT code, 2 runs (96 atoms): 5,826 to 11,657 s each on 8 vCPUs (Intel Xeon).", "r²SCAN+rVV10 single points in our DFT code, with a search for lower electronic states and Bader charges (96 atoms): 778 s on 8 vCPUs (Intel Xeon).", "the phases, bands and saddle relaxed again in r²SCAN, in our DFT code, with steps from PET-MAD (96 atoms): 492 s on 8 vCPUs (Intel Xeon).", "r²SCAN single points in our DFT code, with a search for lower electronic states (96 atoms): 564 s on 8 vCPUs (Intel Xeon).", "the phases, bands and saddle relaxed again in PBEsol, in our DFT code, with steps from PET-MAD (96 atoms): 609 s on 8 vCPUs (Intel Xeon).", "PBEsol single points in our DFT code, with a search for lower electronic states (96 atoms): 144 s on 8 vCPUs (Intel Xeon).", "the phases, bands and saddle relaxed again in LDA, in our DFT code, with steps from PET-MAD (96 atoms): 416 s on 8 vCPUs (Intel Xeon).", "LDA single points in our DFT code, with a search for lower electronic states (96 atoms): 69 s on 8 vCPUs (Intel Xeon).", "HSE06 single points in our DFT code, with a search for lower electronic states (96 atoms): 989 s on 16 vCPUs (Intel Xeon).", "r²SCAN+rVV10 single points in our DFT code, with a search for lower electronic states and Berry phases (96 atoms): 448 s on 8 vCPUs (AMD EPYC).", "r²SCAN single points in our DFT code, with a search for lower electronic states and Berry phases (96 atoms): 500 s on 8 vCPUs (Intel Xeon).", "PBEsol single points in our DFT code, with a search for lower electronic states and Berry phases (96 atoms): 99 s on 8 vCPUs (Intel Xeon).", "LDA single points in our DFT code, with a search for lower electronic states and Berry phases (96 atoms): 96 s on 8 vCPUs (Intel Xeon)."]}